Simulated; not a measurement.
{"formula": "Cu2NiTaO6", "space_group": "P1", "property": "relaxed structure and formation energy", "method": {"name": "r²SCAN+U (U = 2.4 eV on Ni)", "program": "dft", "known_error": "On oxides and halides with a U in our tests, it missed measured formation enthalpies by 0.03 eV per atom and volumes by 1% on average. Its competing phases and elements may have used any of our builds. Put on one zero, their energies agreed within 0.13 meV per atom in nine of ten, but about one magnetic run in fifty ended in another state."}, "notes": ["A learned potential took the relaxation's first steps, and DFT finished it. No distortion of lower symmetry was looked for, except any that an order of spins or orbitals brings, so the crystal may be unstable against one.", "The values with spin–orbit coupling rest on a further run, with no atom moved and the spins started along c. All the others leave it out.", "The hull is built from a list of measured and predicted phases of these elements, in the same method. Most of those were relaxed by a learned potential and then loosely by DFT, which in a few left the potential's cell as it was.", "The energies of the metals with a U, and of O₂, F₂ and Cl₂, each have a shift that is fitted to measured formation enthalpies.", "A label such as Cu1 counts that element's sites, in the structure's order.", "The formation energy is relative to fcc Cu, Ni's fitted energy, bcc Ta and O₂'s fitted energy.", "Our list of phases has no other structure of this formula, so none was compared.", "r²SCAN binds monovalent Cu in oxides too weakly against divalent Cu and the metal, by about 0.1 eV for each Cu atom in our test against measurement. So it makes Cu₂O unstable against CuO and Cu, though the real one is stable.", "Its gap is called direct or indirect in the zone of the magnetic cell, which is twice as large as the crystal's primitive cell and folds its bands.", "r²SCAN+U can choose the wrong magnetic order, or give one to a crystal that really has none."], "caution": "Some of these results are doubtful; see the notes after them.", "structure": {"cell": {"a": 4.99, "b": 5.139, "c": 5.41, "alpha": 63.45, "beta": 89.83, "gamma": 60.31}, "sites": [["Cu", "1a", 0, 0, 0], ["Cu", "1a", 0.4953, 0.0183, 0.4744], ["Ni", "1a", 0.7913, 0.4167, 0.3872], ["Ta", "1a", 0.2837, 0.4322, 0.8741], ["O", "1a", 0.1087, 0.4925, 0.1939], ["O", "1a", 0.2205, 0.8853, 0.7019], ["O", "1a", 0.3894, 0.9228, 0.1804], ["O", "1a", 0.5935, 0.2056, 0.7021], ["O", "1a", 0.703, 0.2073, 0.1885], ["O", "1a", 0.9028, 0.5461, 0.667]], "relaxed_in": "r²SCAN+U (U = 2.4 eV on Ni)", "before_relaxation": {"source": "a calculated one from the Alexandria database", "space_group": "P1", "cell": {"a": 5.092, "b": 5.102, "c": 5.479, "alpha": 62.91, "beta": 88.55, "gamma": 61.13}, "sites": [["Cu", "1a", 0, 0, 0], ["Cu", "1a", 0.5003, 0.0032, 0.494], ["Ni", "1a", 0.7924, 0.4119, 0.3979], ["Ta", "1a", 0.2947, 0.4048, 0.8992], ["O", "1a", 0.0751, 0.537, 0.1763], ["O", "1a", 0.2273, 0.8698, 0.7069], ["O", "1a", 0.3953, 0.9106, 0.2133], ["O", "1a", 0.574, 0.2069, 0.6941], ["O", "1a", 0.6932, 0.1976, 0.2029], ["O", "1a", 0.9293, 0.4702, 0.7201]]}}, "values": {"formation_energy_eV_per_atom": -1.644, "energy_above_hull_meV_per_atom": 85, "band_gap_eV": 0.38, "gap_is_direct": false, "least_direct_gap_eV": 0.4, "density_g_per_cm3": 7.43, "volume_Å3_per_atom": 10.35, "magnetic_order": "antiferromagnetic", "kind_of_order_is_decided_in_this_method": true, "net_moment_μB_per_formula_unit": 0.0, "formation_energy_with_spin_orbit_eV_per_atom": -1.643, "band_gap_with_spin_orbit_eV": 0.37, "dimensions_of_bonding": 3, "is_polar": true, "nearest_neighbours_Å": {"Ta–O": 1.88, "Cu–O": 1.94, "Ni–O": 2.0}, "neighbours": {"Cu1": "6 O (5 at 1.94 to 2.09 and 1 at 2.34 Å) [CuO₆ octahedron, uneven bonds, angles 79 to 104°]", "Cu2": "6 O at 1.99 to 2.05 Å [CuO₆ octahedron, angles 80 to 98°]", "Ni": "6 O at 2.00 to 2.24 Å [NiO₆ octahedron, uneven bonds, angles 77 to 103°]", "Ta": "6 O at 1.88 to 2.15 Å [TaO₆ octahedron, uneven bonds, angles 76 to 103°]", "O1, O3, O4 and O5": "1 Ni at 2.00 to 2.11 Å, 2 Cu at 1.94 to 2.09 Å and 1 Ta at 1.95 to 2.15 Å", "O2": "1 Ta at 1.93 Å, 2 Cu at 2.01 and 2.09 Å and 1 Ni at 2.24 Å", "O6": "1 Ta at 1.88 Å, 2 Cu at 1.99 and 2.34 Å and 1 Ni at 2.08 Å"}, "shortest_distances_of_other_pairs_Å": {"Cu–Ta": 2.79, "Cu–Ni": 2.85, "Cu–Cu": 3.59, "Ni–Ta": 3.65}, "lowest_mixture_of_other_formulas": [{"formula": "NiTa2O6", "space_group": "P4_2/mnm", "share_of_atoms": 0.45, "formation_energy_eV_per_atom": -2.794, "structure_is_from": "the Materials Project"}, {"formula": "Cu3O4", "space_group": "P2_1/c", "share_of_atoms": 0.3, "formation_energy_eV_per_atom": -0.753, "structure_is_by_analogy": true}, {"formula": "CuO", "space_group": "C2/c", "share_of_atoms": 0.143, "formation_energy_eV_per_atom": -0.845, "structure_is_from": "the Materials Project"}, {"formula": "Ni7O8", "space_group": "Fm-3m", "share_of_atoms": 0.107, "formation_energy_eV_per_atom": -1.166, "structure_is_from": "our own calculations"}], "energy_above_that_mixture_meV_per_atom": 85}, "notes_on_the_results": {"notes": ["Through its 6 O, Cu1 shares a face with 1 Ni, edges with 3 Ta, and corners with 6 Cu (Cu–O–Cu 130 to 135°) and 3 Ni. Through its 6 O, Cu2 shares a face with 1 Ta, edges with 3 Ni, and corners with 6 Cu (Cu–O–Cu 130 to 135°) and 3 Ta. Through its 6 O, Ni shares a face with 1 Cu, edges with 3 Cu, and corners with 3 Cu and 6 Ta. Through its 6 O, Ta shares a face with 1 Cu, edges with 3 Cu, and corners with 3 Cu and 6 Ni.", "Occupations of the d shells' natural orbitals, out of 1 for each spin, with U = 2.4 eV on Ni: Ni, majority 1.00 × 2, 0.99 × 3 and minority 1.00, 0.99 × 2, 0.15, 0.13.", "The electrons with a U may settle in several states, and this is the lowest that a search found in this cell.", "The crystal has moments on Cu, which has no U, and in our tests on such compounds the gap in r²SCAN+U was typically a third of HSE06's."]}, "run_times": {"relaxation_and_ground_state": ["The learned potential PET-OMat, first guess at the structure, which DFT may not use (10 atoms): 7 s on 4 vCPUs (AMD EPYC).", "r²SCAN+U single point (10 atoms, 100 k-points, spin-polarised): 25 s on 4 vCPUs (AMD EPYC).", "r²SCAN+U search for the lowest filling of the orbitals, 3 runs (spin-polarised, light settings): from 17 s to 93 s (both of those: 10 atoms, 3×3×3 k-mesh) on 4 vCPUs (AMD EPYC), summing to 2.3 min.", "r²SCAN+U single point (10 atoms, 100 k-points, spin-polarised): 78 s on 4 vCPUs (AMD EPYC).", "r²SCAN+U relaxation (10 atoms, 432 k-points, spin-polarised, 25 steps): 25 min on 16 vCPUs (AMD EPYC).", "r²SCAN+U single point, 5 runs: from 16 s (20 atoms, 24 k-points, spin-polarised, light settings) to 26 s (10 atoms, 80 k-points, spin-polarised) on 4 vCPUs (AMD EPYC), summing to 1.8 min.", "r²SCAN+U single point, 45 runs (spin-polarised): from 18 s (10 atoms, 294 k-points, light settings) to 62 s (20 atoms, 192 k-points) on 16 vCPUs (AMD EPYC), summing to 27 min.", "r²SCAN+U relaxation, 6 runs (spin-polarised): from 44 s (20 atoms, 90 k-points, 8 steps) to 95 s (10 atoms, 432 k-points, 11 steps) on 16 vCPUs (AMD EPYC), summing to 6.5 min.", "r²SCAN+U single point with band energies, 4 runs (20 atoms, spin-polarised): from 20 s (60 k-points, bands at 15 k-points) to 93 s (192 k-points, bands at 305 k-points) on 16 vCPUs (AMD EPYC), summing to 3.2 min.", "r²SCAN+U+SOC single point with band energies (20 atoms, 60 k-points, bands at 15 k-points): 53 s on 16 vCPUs (AMD EPYC).", "Together these used 17 vCPU-hours."]}}